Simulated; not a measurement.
{"formula": "Sr13Mn8O30", "space_group": "P-1", "property": "magnetic ground state among collinear orders", "method": {"name": "r²SCAN+U (U = 1.7 eV on Mn)", "program": "dft", "known_error": "On oxides and halides with a U in our tests, it told rightly whether a magnet has a net moment or is an antiferromagnet in 158 of 184, missed measured ordered moments by 0.3 μB on average, and gave an order to 10 of 11 that really have none. Its competing phases and elements may have used any of our builds. Put on one zero, their energies agreed within 0.13 meV per atom in nine of ten, but about one magnetic run in fifty ended in another state."}, "notes": ["The moments are spins alone, and a site's is that within a sphere whose radius is about 0.4 of its atom's shortest bond.", "A label such as Mn1 counts that element's sites, in the structure's order.", "In our tests on oxides, the gap in r²SCAN with a U missed measured ones by 0.5 eV on average, and was about as often too wide as too narrow."], "caution": "Some of these results are doubtful; see the notes after them.", "values": {"magnetic_order": "ferrimagnetic", "kind_of_order_is_decided_in_this_method": true, "net_moment_μB_per_formula_unit": 0.0, "site_moments_μB": {"Mn1": 2.46, "Mn2": -2.47, "Mn3": -2.5, "Mn4": 2.47, "O1": -0.44, "O2": 0.44, "O5": 0.24, "O6": -0.27}, "list_of_orders": [{"order": "the ground state's order (spins opposed in none of the Mn2–Mn3 pairs at 2.55 Å, none of the Mn1–Mn4 pairs at 2.57 Å, all of the Mn2–Mn4 pairs at 3.68 Å, all of the Mn1–Mn3 pairs at 3.69 Å and none of the Mn1–Mn1 pairs at 3.78 Å)", "energy_meV_per_magnetic_atom": -10.6}, {"order": "spins opposed in none of the Mn2–Mn3 pairs at 2.55 Å, all of the Mn1–Mn4 pairs at 2.57 Å, none of the Mn2–Mn4 pairs at 3.68 Å, all of the Mn1–Mn3 pairs at 3.69 Å and none of the Mn1–Mn1 pairs at 3.78 Å", "energy_meV_per_magnetic_atom": -9.2}, {"order": "spins opposed in all of the Mn2–Mn3 pairs at 2.55 Å, none of the Mn1–Mn4 pairs at 2.57 Å, all of the Mn2–Mn4 pairs at 3.68 Å, none of the Mn1–Mn3 pairs at 3.69 Å and none of the Mn1–Mn1 pairs at 3.78 Å", "energy_meV_per_magnetic_atom": -9.1}, {"order": "parallel spins", "energy_meV_per_magnetic_atom": 0}, {"order": "spins opposed in all of the Mn2–Mn3 pairs at 2.55 Å, all of the Mn1–Mn4 pairs at 2.57 Å, all of the Mn2–Mn4 pairs at 3.68 Å, all of the Mn1–Mn3 pairs at 3.69 Å and all of the Mn1–Mn1 pairs at 3.78 Å", "energy_meV_per_magnetic_atom": 0.7}]}, "structure": {"cell": {"a": 6.784, "b": 9.658, "c": 10.506, "alpha": 90.77, "beta": 91.83, "gamma": 90.82}, "sites": [["Sr", "1a", 0, 0, 0], ["Sr", "2i", 0.1443, 0.8481, 0.304], ["Sr", "2i", 0.1448, 0.6446, 0.7863], ["Sr", "2i", 0.3277, 0.504, 0.1832], ["Sr", "2i", 0.3302, 0.9977, 0.6781], ["Sr", "2i", 0.5014, 0.3167, 0.4699], ["Sr", "2i", 0.4998, 0.1883, 0.9693], ["Mn", "2i", 0.0858, 0.3323, 0.9278], ["Mn", "2i", 0.0852, 0.1664, 0.4252], ["Mn", "2i", 0.2797, 0.1671, 0.2196], ["Mn", "2i", 0.2828, 0.3306, 0.7213], ["O", "1b", 0, 0, 0.5], ["O", "1c", 0, 0.5, 0], ["O", "2i", 0.0102, 0.0985, 0.2541], ["O", "2i", 0.0153, 0.3931, 0.762], ["O", "2i", 0.1641, 0.7283, 0.0388], ["O", "2i", 0.1715, 0.7869, 0.5462], ["O", "2i", 0.174, 0.1719, 0.8425], ["O", "2i", 0.1869, 0.3163, 0.336], ["O", "2i", 0.1886, 0.2763, 0.086], ["O", "2i", 0.1923, 0.2212, 0.5836], ["O", "2i", 0.3354, 0.0807, 0.382], ["O", "2i", 0.339, 0.4147, 0.8874], ["O", "2i", 0.3357, 0.014, 0.1201], ["O", "2i", 0.3732, 0.4819, 0.6411], ["O", "2i", 0.4682, 0.7603, 0.7867], ["O", "2i", 0.4732, 0.7522, 0.2822]], "relaxed_in": "r²SCAN+U (U = 1.7 eV on Mn)", "starting_structure": "a calculated one from the Materials Project"}, "ground_state": {"method": "r²SCAN+U", "program": "dft", "energy_above_hull_meV_per_atom": 47}, "notes_on_the_results": {"notes": ["By their coarse meshes of k-points, the list's energies can be several meV off.", "Its opposed Mn moments are equal, as in an antiferromagnet, and it counts as ferrimagnetic only because no symmetry relates their sites. Spins are parallel out to 2.58 Å, and opposed in all of the Mn2–Mn4 pairs at 3.68 Å and in all of the Mn1–Mn3 pairs at 3.69 Å. The pairs that O bridges at over 140° are Mn–O–Mn at 3.68 Å (162°), all opposed; and Mn–O–Mn at 3.78 Å (180°), all parallel.", "This is the lowest state found from 73 collinear starts. The list's distances and energies, per Mn, are from rougher runs with fewer k-points, on one structure close to the final one. With the two compared states relaxed and with the full k-points, this state lies 8.2 meV per Mn below parallel spins. The list leaves out further states, from −8.6 up.", "The electrons with a U may settle in several states, and this is the lowest that a search found in this cell."]}}